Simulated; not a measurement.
{"formula": "AuCrSnS3", "space_group": "Cmcm", "property": "infrared spectrum", "method": {"name": "r²SCAN, from the harmonic vibrations at Γ and the Born charges, with those charges from Berry phases, and with the electronic permittivity in PBEsol+U (U = 2.8 eV on Cr)", "program": "dft", "known_error": "In our tests of r²SCAN on 200 measured infrared and Raman lines of 41 crystals, half of the frequencies were within 1.6% and nine in ten within 7%, soft ones worst, but no intensity was compared with a measurement; none of those tests was on a magnet."}, "notes": ["By symmetry, the optical modes are 5Ag + 4B1g + B2g + 5B3g, seen in Raman spectra alone; 6B1u + 6B2u + 4B3u, seen in infrared spectra alone; and 2Au, seen in neither.", "Only a few kinds of bond are examined in naming a mode's motion, so it may also stretch others.", "The lines are at their harmonic, transverse frequencies. Stability away from Γ wasn't calculated. Intensities are areas, averaged over directions and for a mole of the formula as it's written. A relative one has the largest as 100, and is null where symmetry forbids the line. Brackets give the direction of the field that is absorbed. Only the main shares of the kinetic energy are given.", "The values leave out spin–orbit coupling.", "The remaining notes are on the crystal's structure and ground state.", "r²SCAN can choose the wrong magnetic order, or give one to a crystal that really has none."], "caution": "Some of these results are doubtful; see the notes after them.", "values": {"infrared_active_lines": 16, "strongest_line_cm-1": 256, "its_intensity_km_per_mol": 621, "total_intensity_km_per_mol": 2500, "highest_polar_longitudinal_frequency_cm-1": 367, "lines": [{"frequency_cm-1": 44, "symmetry": "Ag", "relative_intensity": null, "raman_active": true, "kinetic_energy": "Au 86%"}, {"frequency_cm-1": 45, "symmetry": "B1g", "relative_intensity": null, "raman_active": true, "kinetic_energy": "Au 93%"}, {"frequency_cm-1": 58, "symmetry": "B3g", "relative_intensity": null, "raman_active": true, "kinetic_energy": "Au 52%, Sn 38%"}, {"frequency_cm-1": 60, "symmetry": "B1u (∥ c)", "relative_intensity": 9, "raman_active": false, "kinetic_energy": "Sn 45%, S 20%, Cr 19%"}, {"frequency_cm-1": 61, "symmetry": "B3u (∥ a)", "relative_intensity": 0, "raman_active": false, "kinetic_energy": "Au 57%, S 16%"}, {"frequency_cm-1": 74, "symmetry": "B1g", "relative_intensity": null, "raman_active": true, "kinetic_energy": "Sn 83%"}, {"frequency_cm-1": 77, "symmetry": "B2u (∥ b)", "relative_intensity": 2, "raman_active": false, "kinetic_energy": "Au 56%, Sn 20%, S 17%"}, {"frequency_cm-1": 90, "symmetry": "Au", "relative_intensity": null, "raman_active": false, "kinetic_energy": "S 56%, Cr 44%"}, {"frequency_cm-1": 94, "symmetry": "B3u (∥ a)", "relative_intensity": 4, "raman_active": false, "kinetic_energy": "Sn 50%, S 25%, Cr 25%"}, {"frequency_cm-1": 106, "symmetry": "B3g", "relative_intensity": null, "raman_active": true, "kinetic_energy": "Sn 60%, Au 37%"}, {"frequency_cm-1": 117, "symmetry": "Ag", "relative_intensity": null, "raman_active": true, "kinetic_energy": "Sn 74%"}, {"frequency_cm-1": 120, "symmetry": "B1u (∥ c)", "relative_intensity": 14, "raman_active": false, "kinetic_energy": "Cr 40%, S 35%, Sn 23%"}, {"frequency_cm-1": 151, "symmetry": "B1u (∥ c)", "relative_intensity": 0, "raman_active": false, "kinetic_energy": "Cr 36%, Au 32%, S 26%"}, {"frequency_cm-1": 151, "symmetry": "B2u (∥ b)", "relative_intensity": 19, "raman_active": false, "kinetic_energy": "Cr 37%, Sn 34%, S 29%"}, {"frequency_cm-1": 208, "symmetry": "B2u (∥ b)", "relative_intensity": 2, "raman_active": false, "kinetic_energy": "Cr 79%", "motion": "stretches Cr–S"}, {"frequency_cm-1": 211, "symmetry": "B1g", "relative_intensity": null, "raman_active": true, "kinetic_energy": "S 89%"}, {"frequency_cm-1": 219, "symmetry": "B3u (∥ a)", "relative_intensity": 30, "raman_active": false, "kinetic_energy": "S 90%"}, {"frequency_cm-1": 225, "symmetry": "B2g", "relative_intensity": null, "raman_active": true, "kinetic_energy": "S 100%", "motion": "stretches Cr–S"}, {"frequency_cm-1": 231, "symmetry": "B1g", "relative_intensity": null, "raman_active": true, "kinetic_energy": "S 100%", "motion": "stretches Cr–S"}, {"frequency_cm-1": 246, "symmetry": "B3g", "relative_intensity": null, "raman_active": true, "kinetic_energy": "S 97%"}, {"frequency_cm-1": 247, "symmetry": "Ag", "relative_intensity": null, "raman_active": true, "kinetic_energy": "S 95%"}, {"frequency_cm-1": 256, "symmetry": "B1u (∥ c)", "relative_intensity": 100, "raman_active": false, "kinetic_energy": "S 62%, Cr 37%", "motion": "stretches Cr–S"}, {"frequency_cm-1": 273, "symmetry": "B3g", "relative_intensity": null, "raman_active": true, "kinetic_energy": "S 97%", "motion": "stretches Cr–S"}, {"frequency_cm-1": 279, "symmetry": "B2u (∥ b)", "relative_intensity": 34, "raman_active": false, "kinetic_energy": "S 87%"}, {"frequency_cm-1": 284, "symmetry": "Au", "relative_intensity": null, "raman_active": false, "kinetic_energy": "Cr 56%, S 44%", "motion": "stretches Cr–S"}, {"frequency_cm-1": 287, "symmetry": "B3u (∥ a)", "relative_intensity": 93, "raman_active": false, "kinetic_energy": "Cr 51%, S 49%", "motion": "stretches Cr–S"}, {"frequency_cm-1": 289, "symmetry": "Ag", "relative_intensity": null, "raman_active": true, "kinetic_energy": "S 92%"}, {"frequency_cm-1": 302, "symmetry": "B1u (∥ c)", "relative_intensity": 0, "raman_active": false, "kinetic_energy": "S 55%, Cr 44%", "motion": "stretches Cr–S"}, {"frequency_cm-1": 306, "symmetry": "B2u (∥ b)", "relative_intensity": 70, "raman_active": false, "kinetic_energy": "Cr 55%, S 45%", "motion": "stretches Cr–S"}, {"frequency_cm-1": 347, "symmetry": "Ag", "relative_intensity": null, "raman_active": true, "kinetic_energy": "S 99%", "motion": "stretches Au–S"}, {"frequency_cm-1": 359, "symmetry": "B3g", "relative_intensity": null, "raman_active": true, "kinetic_energy": "S 93%", "motion": "stretches Au–S"}, {"frequency_cm-1": 362, "symmetry": "B1u (∥ c)", "relative_intensity": 21, "raman_active": false, "kinetic_energy": "S 81%", "motion": "stretches Au–S"}, {"frequency_cm-1": 365, "symmetry": "B2u (∥ b)", "relative_intensity": 2, "raman_active": false, "kinetic_energy": "S 90%", "motion": "stretches Au–S"}]}, "structure": {"cell": {"a": 3.634, "b": 14.155, "c": 9.679}, "sites": [["Au", "4c", 0, 0.3336, 0.25], ["Cr", "4a", 0, 0, 0], ["Sn", "4c", 0, 0.6766, 0.25], ["S", "4c", 0, 0.043, 0.25], ["S", "8f", 0, 0.3865, 0.02]], "relaxed_in": "r²SCAN", "starting_structure": "a calculated one from the Open Quantum Materials Database"}, "ground_state": {"method": "r²SCAN", "program": "dft", "energy_above_hull_meV_per_atom": 78, "magnetic_order": "antiferromagnetic"}, "notes_on_the_results": {"notes": ["HSE06 gave no electronic permittivity. The response to a field didn't converge with the k-points of our usual mesh, and no finer one was run. So PBEsol stood in for HSE06, with a U of 2.8 eV on Cr. In our tests PBEsol+U's value was 8 to 34% above HSE06's in seven magnets, and 81% in one with a narrow gap, so it doesn't compare well with another crystal's in HSE06.", "The second strongest line, at 287 cm⁻¹, is 93% as strong as the strongest, so a small error could make them change places.", "The Born charges, as means over directions and each element's atoms, are 1.19 for Au, 2.81 for Cr, 3.29 for Sn and −2.43 for S. A line's dipole needn't follow from the mean Born charges, since their principal values run from 0.93 to 1.47 for Au, from 1.20 to 3.74 for Cr, from 2.63 to 4.09 for Sn and from −3.38 to −1.91 for S.", "The remaining notes are on the crystal's structure and ground state.", "Without a U, the gap in r²SCAN of a compound with moments on an open d shell can be several times too narrow."]}, "run_times": {"this_property": ["r²SCAN finite-difference Γ-point phonons with their ground state (24 atoms, 60 k-points, spin-polarised): 19 min on 16 vCPUs (Intel Xeon).", "r²SCAN single point with Berry-phase polarisation, 16 runs (24 atoms, 120 k-points, spin-polarised): 32 s to 2.4 min each on 16 vCPUs, summing to 18 min.", "HSE06 single point (24 atoms, 20 k-points, spin-polarised): 97 s on 16 vCPUs (Intel Xeon).", "HSE06 DFPT permittivity and Born charges with their ground state (24 atoms, 20 k-points, spin-polarised): 81 min on 32 vCPUs (Intel Xeon).", "PBEsol+U single point, 12 runs (24 atoms, spin-polarised): from 13 s (12 k-points, light settings) to 58 s (20 k-points) on 4 vCPUs (Intel Xeon), summing to 6.5 min.", "PBEsol+U single point (24 atoms, 84 k-points, spin-polarised): 16 s on 16 vCPUs (Intel Xeon).", "PBEsol+U search for the lowest filling of the orbitals, 2 runs (24 atoms, 6 k-points, spin-polarised, light settings): 18 to 23 s each on 4 vCPUs (Intel Xeon).", "PBEsol+U single point with band energies, 3 runs (24 atoms, 84 k-points, spin-polarised): from 32 s (bands at 17 k-points) to 57 s (bands at 76 k-points) on 16 vCPUs (Intel Xeon), summing to 2.2 min.", "PBEsol+U DFPT permittivity and Born charges with their ground state (24 atoms, 84 k-points, further k-points of its own for the field's response, spin-polarised): 3.5 min on 16 vCPUs (AMD EPYC).", "Together these used 55 vCPU-hours."]}}